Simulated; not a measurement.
{"formula": "C4H12BKO12Sr", "space_group": "P1", "property": "Pockels effect", "method": {"name": "r²SCAN perturbation theory for χ⁽²⁾, the Raman tensors and the Born charges, and r²SCAN+rVV10 finite displacements for the vibrations at Γ, in a clamped cell at 0 K and at low optical frequency", "program": "The DFT code, with our own scripts for combining those by Veithen, Gonze and Ghosez's formula", "known_error": "In our tests on ten bulk crystals with gaps over 1.5 eV in r²SCAN, a main entry was typically 16% from the measured one and 0.6 to 1.3 times it, but three or four times off against films of AlN and GaN, and other entries were rougher."}, "notes": ["r is in Voigt's notation, with x along a and y in the plane of a and b. Symmetry gives the entries that aren't listed, and all change sign in the inverted crystal.", "Each largest value is over all polarisations of the light and directions of the field. The field's sense, which isn't given, is the one that makes r positive, and its parts' signs follow that.", "A field E changes the refractive index n by −n³rE/2.", "The groups that contain hydrogen are held in one orientation here. In a real crystal such groups often turn or are disordered, which can average their share of the effect away.", "The electrons' and the ions' parts are given for the six largest entries only.", "The remaining notes are on the crystal's structure and ground state.", "The gap in r²SCAN+rVV10 is typically 20 to 30% too narrow, by our tests."], "structure": {"cell": {"a": 6.381, "b": 6.748, "c": 7.044, "alpha": 83.58, "beta": 73.29, "gamma": 75.94}, "sites": [["K", "1a", -0.0043, 0.0019, -0.0025], ["Sr", "1a", 0.3028, 0.4438, 0.1847], ["H", "1a", 0.0132, 0.7061, 0.723], ["H", "1a", 0.1225, 0.8542, 0.4184], ["H", "1a", 0.2246, 0.1017, 0.549], ["H", "1a", 0.3685, 0.89, 0.5892], ["H", "1a", 0.4797, 0.0238, 0.0085], ["H", "1a", 0.5181, 0.8896, 0.1905], ["H", "1a", 0.5756, 0.2024, 0.6861], ["H", "1a", 0.6183, 0.6329, 0.3975], ["H", "1a", 0.7045, 0.0041, 0.5832], ["H", "1a", 0.8285, 0.3869, 0.6942], ["H", "1a", 0.8387, 0.2712, 0.38], ["H", "1a", 0.9215, 0.7571, 0.4285], ["B", "1a", 0.8024, 0.483, 0.1463], ["C", "1a", 0.2039, 0.4005, 0.7325], ["C", "1a", 0.6, 0.6684, 0.7767], ["C", "1a", 0.7867, 0.4923, 0.8132], ["C", "1a", 0.9961, 0.5669, 0.8162], ["O", "1a", 0.0595, 0.7856, 0.3379], ["O", "1a", 0.2167, 0.9588, 0.5815], ["O", "1a", 0.2436, 0.3643, 0.5529], ["O", "1a", 0.3172, 0.3051, 0.848], ["O", "1a", 0.4233, 0.7201, 0.9099], ["O", "1a", 0.5025, 0.0314, 0.1371], ["O", "1a", 0.6008, 0.6102, 0.2695], ["O", "1a", 0.6402, 0.7533, 0.602], ["O", "1a", 0.7252, 0.1364, 0.6064], ["O", "1a", 0.7283, 0.3906, 0.9996], ["O", "1a", 0.9269, 0.3315, 0.2596], ["O", "1a", 0.9632, 0.6026, 0.0165]], "relaxed_in": "r²SCAN+rVV10", "starting_structure": "a measured one from the Crystallography Open Database"}, "values": {"largest_r_pm_per_V": 1.25, "largest_n3r_pm_per_V": 4.87, "largest_n3r_over_the_permittivity_along_the_field_pm_per_V": 0.91, "of_the_largest_r": {"light_polarised": "at θ = 41° from z and φ = 112° from x", "field": "at θ = 27° from z and φ = −151° from x", "electrons_part_pm_per_V": 0.36, "ions_part_pm_per_V": 0.89, "clamped_permittivity_along_the_field": 5.34, "vibrations_that_give_most": [{"frequency_cm-1": 84, "part_pm_per_V": 0.39, "kinetic_energy": "66% on O and 21% on K"}]}, "r_pm_per_V": {"r33": -0.82, "r13": -0.67, "r22": 0.66, "r43": -0.47, "r12": -0.42, "r41": 0.39, "r23": -0.34, "r21": 0.23, "r51": -0.14, "r52": -0.11, "r53": 0.11, "r32": 0.11, "r42": -0.08, "r61": -0.07, "r62": -0.06, "r31": -0.05, "r11": 0.04, "r63": 0.03}, "electrons_parts_pm_per_V": {"r33": -0.04, "r13": -0.28, "r22": 0.19, "r43": -0.08, "r12": 0.01, "r41": 0.23}, "ions_parts_pm_per_V": {"r33": -0.78, "r13": -0.4, "r22": 0.47, "r43": -0.4, "r12": -0.43, "r41": 0.15}, "refractive_indices_for_light_polarised": {"at θ = 88° from z and φ = 56° from x": 1.508, "at θ = 87° from z and φ = 147° from x": 1.572, "at θ = 4° from z and φ = −73° from x": 1.593}}, "ground_state": {"method": "r²SCAN+rVV10", "program": "dft", "energy_above_hull_meV_per_atom": 69, "magnetic_order": "none"}, "notes_on_the_results": {"notes": ["The electrons' response keeps r²SCAN's own gap, which is about 4.9 eV on its k-mesh, though a mesh can miss the band edges. The cell is clamped, as above its acoustic resonances, so the part that a piezoelectric strain adds is left out.", "An assumed error of 0.06 eV/Å² in the force constants could change the largest r by about 0.20 pm/V.", "The product n³r is largest for about the same light and field as r.", "The ratio of n³r to the clamped permittivity along the field is largest for about the same light and field as r."]}, "run_times": {"this_property": ["r²SCAN DFPT Raman tensors and χ⁽²⁾ with their ground state (31 atoms, 3×3×3 k-mesh, further k-points of its own for the field's response): 55 s on 16 vCPUs (AMD EPYC).", "r²SCAN+rVV10 finite-difference Γ-point phonons with their ground state (31 atoms, 36 k-points): 8.2 min on 16 vCPUs (AMD EPYC).", "r²SCAN DFPT permittivity and Born charges with their ground state (31 atoms, 36 k-points, further k-points of its own for the field's response): 16 s on 16 vCPUs (AMD EPYC).", "Together these used 2.5 vCPU-hours."]}}